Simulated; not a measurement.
{"film": "Ir", "face": "Ir(111)", "precursor": "Ir(EtCp)(chd)", "co_reactants": ["H2"], "abbreviations": {"EtCpH": "1-ethylcyclopentadiene, C7H10", "EtCp": "ethylcyclopentadienyl, C7H9", "chd": "1,3-cyclohexadiene, C6H8", "C6H6": "benzene, C6H6"}, "about": "A calculated cycle of thermal atomic layer deposition (ALD), in growth on one face of the film itself, so it says nothing of nucleation on another material. Its values are calculated, and use a measurement only where they say so. The precursor and the process may never have been tried, and volatility wasn't calculated. * marks an adsorbed species, (g) a gas and (s) a solid. Formulas show which atoms are joined, and no multiple bonds.", "caveat": "In rev-vdW-DF2's tests of this slab with Cl, CO and an adatom, a finer k-mesh than the energies' moved an energy of adsorption by up to 0.02 eV (1.0%), a wider cell (where the site was the same) by 0.05 eV (2.3%), and more held layers by 0.06 eV (2.9%), where the percentages are of those energies' mean size.", "series": ["Thermal ALD on Ir(111) with H2, in which the metal's precursor changes", "Thermal ALD on Ir(111) from Ir(EtCp)(chd), in which the co-reactant changes", "Thermal ALD from Ir(EtCp)(chd) and H2, in which the film or its face changes"], "conditions": "Ir(EtCp)(chd) at 10 Pa for 2 s, then H2 at 100 Pa for 10 s, each followed by 5 s in vacuum.", "method": {"slab": "The slab was cut from the crystal at rev-vdW-DF2's lattice (a = 3.859 Å), and is 11.1 Å thick, with its lowest 67% of atoms held.", "dft": "Plane-wave PAW DFT in our DFT code. Each adsorbed fragment and each step was calculated alone on a slab about 11 to 14 Å wide. Learned potentials proposed poses and paths, and rev-vdW-DF2 gave the structures and the adsorbates' harmonic vibrations. r²SCAN+rVV10, optB88-vdW and RPBE are single points on those. optB88-vdW is close kin to rev-vdW-DF2, so their agreement shows little. RPBE has no dispersion, and can leave a molecule unbound on those structures, which acts as a false barrier to its landing, so its kinetics means little for bulky precursors.", "network": "The steps were listed by rule: the loss of each ligand, the scissions of small fragments, chosen transfers of H and of ligands, and the ways to volatile products. A step outside that list may be faster. A metal complex or silane that any of our cycles doses is taken only in the pose in which it lands, even where a step makes it on the face. Some have a form that is lower by 0.2 to about 2 eV, so such a step can be far too slow. A larger ligand breaks down only by the one or two routes that a rough search with the learned potential PET-MAD found easiest, and takes H in one order. That choice matters: for one Ru precursor, adding other cycles' carbon fragments cut the growth 7 to 600 times, and the precursor's own deposition thousands of times.", "rates": "Harmonic transition-state theory, on the adsorbates' own modes less a saddle's lowest, with those under 50 cm⁻¹ raised to that, and ideal gases with their full entropy. There's no tunnelling, and equivalent paths count once. Diffusion and a molecule's landing in its adsorbed state are assumed to have no barrier. An atom joins or leaves a solid, with no barrier, as a bare adatom. On a flat face a lone one usually lies well above the solid, so the last ligand may leave more easily at a real step or island. A metal atom can also do so with one of the face's O, as at a kink, and in a further run with one halogen. Either can give etching, which may or may not be real. Where DFT's layers of a compound film's own elements, or of Al or Zn, gather into islands, atoms also pass straight between those and the solids, which can speed etching as well as growth, though a step's values are a lone adatom's. Other atoms first have to leave theirs.", "simulation": "Our own mean-field rate equations, with 15 sites a nm² and nothing fitted to measurements, ran from the clean face for up to 100 cycles. Residues can go on building up for thousands, so even a growth that isn't marked as still changing may later fall, or stop. By-products never return, one with a metal, Si or B but no C or H leaves no faster than its vapour pressure in that functional allows (where it isn't also a reactant, and the calculated solids and 100 Pa of O2 can make it up; RPBE's is often many powers of ten above the others', and can give false etching), and the face keeps its structure. In a cycle, residues stay on top and block the face, and a solid that their chemical potentials favour is only noted. The precursor was also run by itself, on the steps that all its cycles on this face share, and once more with its metal's carbides, nitrides, oxides and phosphides free to grow and one atomic layer of the film within reach. Any carbon of its own can also become graphite, with no barrier, in a third such run, and in no other. In those three its own O, and its N except on a nitride, are crowded as its other fragments are. No other solid has a surface of its own, so the model can miss the growth of an oxide that ends a real window. The cycles ended sooner only where they repeated exactly, or were very slow to integrate. Any others are marked as still changing if their deposit varied by over 5% plus 0.005 atoms a nm² in the last 30, unless they swing. A swing's mean can depend on the time steps. Bare foreign adatoms that are under 1e-20 a site name no solid, unless the face also holds islands of them, or bare carbon chains.", "crowding": "A fragment's binding weakens as in DFT's layers of it, or of one with the same two or more atoms other than H, and steeply beyond the densest, which a small cell can make too sharp for a large ligand. Any other, and NH3, is raised by the layer's spreading pressure times its van der Waals footprint, and if it's volatile by at most its binding. Any attraction in DFT's layers is left out, unless single atoms gather into islands. A gas with a calculated vapour pressure counts as volatile above 1e-4 Pa, a sharp switch that can itself start or stop the growth. Only this cycle's own layers lend their curves, so another cycle on this face may crowd the same fragment differently. A molecule that may lie on top of the layer takes almost no room, so one that evaporates slowly can pile up past a layer. A metal complex's saddle is raised as its reactants are, and any other by the mean of its two sides. There are no hydrogen bonds between unlike species, so NH3 and H2O are hindered too much. In 5678 of our rev-vdW-DF2 calculations of a fragment or a saddle in a layer of another, made after this rule was chosen, the mean rise was 0.52 eV, and 0.80 eV by this rule, whose mean error was 0.50 eV (77% of the rises' mean size). 40% of those layers were of O, CO, Cl or F, and 75% on pure metals. A full layer can jam, since a step's products need their whole size in it, which can give a false lack of growth. Growth can be very sensitive to those sizes: making one residue 7% smaller cut one cycle's a hundredfold, and giving fragments that differ only in H their own sizes, in place of one, moved some onsets by over 200 K, in several functionals alike. The model also assumes that H crowds only H, that bare metal atoms crowd only each other, that a co-reactant's own O, N, halogen, Si, B, Al or Zn species crowd only each other (but for O beside a halide or oxide precursor), and that all the rest crowd each other. In DFT's layers those groups do crowd each other. The assumption stands in for a real layer's defects and for reactions on top of it, so the groups' amounts can add up to more than a real face holds. One further run has a single group. Where a layer was calculated in two cells, and its lone fragment binds more strongly in the wider one than in the narrower, that gain is left out, as is any smaller repulsion."}, "checks_against_measurements": ["This model missed our pass mark against published processes (70% of each outcome right, and temperatures within 50 K, better than guessing their median and 75% in order). So did an earlier version, whose cases guided its changes. It ran at its own doses, on flat faces, and is fitted to no case, but wasn't built blind to any. Growth counted, self-limited or not, at any temperature that the paper tried, unless one foreign solid stayed favoured. The figures are rev-vdW-DF2's. Its new cases are too few for a pass. Of 6 processes that grew the metal, it grew it in 3, but all of those are just old cases with one more dose. In 6 that grew an oxide or a nitride, it grew no metal, but nothing else either. For 7 precursors, its temperatures of decomposition were a mean 219 K from the published ones (42% of the absolute temperature; +162 K with its sign), or 120 K (23%; +40 K) if their carbon can become graphite, against 85 K for guessing their median. Many of the published ones are only upper bounds, and one is disputed. On the old cases, which are no test of the changes, it grew the metal in 19 of the 24 that did (RPBE in 4, and rev-vdW-DF2 in 2 if every adsorbate crowds every other), and wrongly in 3 of the 11 that didn't. It was off by 78 K (16%; +58 K) in 18 lowest reported temperatures of growth, against 47 K for guessing, and by 267 K (50%; +255 K) in 8 of decomposition, or 126 K (24%; +37 K) with graphite, against 86 K. Temperatures outside 50 to 650 °C count as those ends, and without graphite 9 of the 15 precursors didn't decompose below 650 °C. Most of the processes that grew the metal burn the ligands of Ru, Rh or Ir, and none confirms the model's growth from a chloride, or of a silicide or an aluminide.", "Against the tabulated enthalpies of 26 whole reactions of 12 precursors (halides, carbonyls and RuO₄), for each molecule of precursor, the mean absolute error was 1.57 eV (47% of the mean size) in rev-vdW-DF2, 1.59 (47%) in r²SCAN+rVV10, 1.94 (57%) in optB88-vdW and 1.76 (52%) in RPBE. Every one was too far uphill in every method, so the methods' spread doesn't show this error. VASP repeated three of them in all but RPBE, and was a further 0.05 to 0.36 eV uphill (2% to 13% of the error). In rev-vdW-DF2, 93 differences between them of over 0.3 eV (5.1 on average) were 15% off, and 95% had the right sign. So rev-vdW-DF2 missed our pass mark (0.5 eV and 15%). For 3 that burn two precursors' ligands, the mean absolute error was 5.53 eV (8.9% of the mean size) in rev-vdW-DF2, 4.46 (7.1%) in r²SCAN+rVV10, 5.67 (9.1%) in optB88-vdW and 4.88 (7.8%) in RPBE. So rev-vdW-DF2 missed our pass mark (the same).", "Against 15 barriers of small molecules on Ru, Rh, Ir and NiAl, derived from measurements (three are those of functionals that match molecular beams, one of them RPBE), the mean absolute error was 0.41 eV (46% of the mean size) in rev-vdW-DF2, 0.50 (55%) in r²SCAN+rVV10, 0.35 (39%) in optB88-vdW and 0.16 (18%) in RPBE. On average rev-vdW-DF2 put the 7 from the gas 0.56 eV (77%) too low, the 5 splittings on the surface 0.29 eV (31%) too low and the 3 recombinations 0.28 eV (22%) too high. In rev-vdW-DF2, 29 differences between them of over 0.2 eV (0.87 on average) were 58% off, and 86% had the right sign. So rev-vdW-DF2 missed our pass mark (0.2 eV and 25%, with differences under 50% off and 85% right in sign). RPBE met it. Trends between faces are barely tested. No measured case had a halogen, a precursor or a large ligand, or was on Mo or a silicide.", "Against 9 binding energies of H, O and small molecules on Ru, Rh and Ir, derived from measurements, the mean absolute error was 0.33 eV (29% of the mean size) in rev-vdW-DF2, 0.49 (43%) in r²SCAN+rVV10, 0.33 (29%) in optB88-vdW and 0.29 (25%) in RPBE. In rev-vdW-DF2, all of them were too strong. RPBE's error is mostly that of NH₃ and two alkanes, which it binds too weakly or not at all. In rev-vdW-DF2, 7 differences between them of over 0.2 eV (0.61 on average) were 25% off, and 100% had the right sign. So rev-vdW-DF2 missed our pass mark (0.2 eV and 25%, with differences under 50% off and 85% right in sign). Trends between faces are barely tested. No measured case had a halogen, a precursor or a large ligand, or was on Mo or a compound."], "this_network": {"fragments": 68, "steps": {"with a saddle": 80, "with no saddle on their lowest proposed path": 1, "with an estimated top": 4}, "layers": 8}, "how_steps_are_given": "Each functional's list is the reaction energy and the barrier (electronic, in eV), and log10 of the rate constant per second at 200, 300 and 400 °C. All are for the bare face, and count from reactants that lie apart, so crowding changes them. A rate is the constant times each reactant's coverage, and a landing's is for one site at its dose's pressure. The bonds and the prefactor are rev-vdW-DF2's, and the prefactor goes with the electronic barrier at 300 °C. The lists of fastest steps rank only scissions, chosen transfers and desorption, and not additions or most other reverse steps, which may be faster.", "cycle": {"simulation": "rev-vdW-DF2's at 375 °C", "outcome": "self-limited growth, with solid C favoured", "its last cycle's balance for each Ir atom, to two figures, without traces but with side reactions, which an endless supply of gas can make huge": "Ir(EtCp)(chd)(g) + 10 H2(g) → Ir(s) + 0.67 C6H6(g) + 0.58 C2H4(g) + 7.8 CH4(g)", "route": "One closed route along that cycle's net flows, for one unit of Ir. Others run beside it, so its net reaction needn't be the balance.", "net": {"reaction": "Ir(EtCp)(chd)(g) + 35/2 H2(g) → Ir(s) + 13 CH4(g)", "electronic energy, and free energy at 200, 300 and 400 °C with each gas at 1 bar, in eV": {"rev-vdW-DF2": [-14.19, -9.39, -8.92, -8.39], "r²SCAN+rVV10": [-15.9, -11.1, -10.62, -10.09], "optB88-vdW": [-14.19, -9.4, -8.92, -8.39], "RPBE": [-15.87, -11.07, -10.6, -10.06]}, "agreement": "The functionals agree on the sign at 300 °C, where they differ by up to 1.70 eV, or 17% of its mean size.", "by_other_methods": {"about": "Enthalpy at 298 K, partly from measurement. The gases and the solid's free atoms are in each method, in Gaussians, with rev-vdW-DF2's vibrations. The atoms condense by their elements' measured enthalpies of sublimation (CRC Handbook, 2000), and a compound forms from its elements in rev-vdW-DF2. It has no spin–orbit coupling, whose lowering of a heavy atom would put deposition further downhill. No rate or simulation uses it. Against the tabulated enthalpies of 12 reductions of gaseous halides and oxides by H₂, the mean absolute error was 0.46 eV (20% of the mean size) in ωB97M-V, 0.55 (23%) in ωB97M(2) and 0.35 (15%) in CCSD(T). So ωB97M-V missed our pass mark (0.5 eV and 15%). On the 26 reactions by which the slabs' methods were checked, the mean absolute error was 0.72 eV (21% of the mean size) in ωB97M-V, 0.85 (25%) in ωB97M(2) and 0.32 (9.4%) in CCSD(T). On the 3 that burn ligands, the mean absolute error was 1.68 eV (2.7% of the mean size) in ωB97M-V, 1.68 (2.7%) in ωB97M(2) and 0.32 (2.1%) in CCSD(T) (on the 1 that gave a value). No scored case had Rh or Ir.", "enthalpy_at_25_°C_eV": {"CCSD(T)": -12.06, "ωB97M-V": -12.72, "ωB97M(2)": -11.86}}}, "doses": [{"dose": "Ir(EtCp)(chd)", "sum": "Ir(EtCp)(chd)(g) → Ir(s) + CCHCHC(C)CHC* + CCHCHCHC* + 11/2 H2(g) + C*", "steps": [{"step": "Ir(EtCp)(chd)(g) → Ir(EtCp)(chd)*", "rev-vdW-DF2": [-1.29, 0.0, 3.6, 3.6, 3.5], "r²SCAN+rVV10": [-1.71, 0.0, 3.6, 3.6, 3.5], "optB88-vdW": [-1.39, 0.0, 3.6, 3.6, 3.5], "RPBE": [0.55, 0.55, -7.9, -6.9, -6.1]}, {"step": "Ir(EtCp)(chd)* → Ir(chd)* + (EtCp)*", "note": "Its top is the highest of several saddles.", "rev-vdW-DF2": [-2.9, 0.42, 9.3, 9.9, 10.4], "r²SCAN+rVV10": [-3.12, 0.38, 9.8, 10.3, 10.7], "optB88-vdW": [-2.75, 0.55, 8.0, 8.8, 9.4], "RPBE": [-2.21, 1.06, 2.5, 4.3, 5.6], "bonds_at_the_saddle": "Ir–C 2.13 Å", "log10_prefactor": 13.6}, {"step": "Ir(chd)* → Ir(cyclo[CH2CHCHCHCHCH])* + H*", "rev-vdW-DF2": [-0.08, 0.57, 8.1, 8.8, 9.4], "r²SCAN+rVV10": [-0.14, 0.59, 7.8, 8.7, 9.2], "optB88-vdW": [-0.04, 0.58, 8.0, 8.8, 9.3], "RPBE": [0.04, 0.87, 4.9, 6.2, 7.2], "bonds_at_the_saddle": "C–H 1.53 Å", "log10_prefactor": 13.9}, {"step": "(EtCp)* → cyclo[C(CHCH3)CHCHCHCH]* + H*", "rev-vdW-DF2": [-0.56, 0.42, 9.7, 10.3, 10.8], "r²SCAN+rVV10": [-0.69, 0.35, 10.5, 10.9, 11.3], "optB88-vdW": [-0.5, 0.51, 8.7, 9.5, 10.0], "RPBE": [-0.36, 0.56, 8.2, 9.0, 9.7], "bonds_at_the_saddle": "C–H 1.39 Å", "log10_prefactor": 14.0}, {"step": "Ir(cyclo[CH2CHCHCHCHCH])* → Ir* + cyclo[CH2CHCHCHCHCH]*", "rev-vdW-DF2": [0.1, 0.68, 4.5, 5.6, 6.4], "r²SCAN+rVV10": [0.0, 0.62, 5.2, 6.2, 6.9], "optB88-vdW": [0.19, 0.78, 3.5, 4.8, 5.7], "RPBE": [0.91, 1.55, -4.7, -2.0, -0.1], "bonds_at_the_saddle": "Ir–C 2.31 Å", "log10_prefactor": 11.6}, {"step": "cyclo[C(CHCH3)CHCHCHCH]* → cyclo[C(CHCH2)CHCHCHCH]* + H*", "rev-vdW-DF2": [-0.11, 0.69, 6.5, 7.6, 8.4], "r²SCAN+rVV10": [-0.17, 0.67, 6.8, 7.9, 8.6], "optB88-vdW": [-0.03, 0.81, 5.4, 6.7, 7.6], "RPBE": [0.09, 0.87, 4.6, 6.1, 7.1], "bonds_at_the_saddle": "C–H 1.48 Å", "log10_prefactor": 13.7}, {"step": "cyclo[C(CHCH2)CHCHCHCH]* → cyclo[C(CHCH)CHCHCHCH]* + H*", "rev-vdW-DF2": [0.07, 0.71, 6.8, 8.0, 8.8], "r²SCAN+rVV10": [-0.05, 0.63, 7.7, 8.7, 9.4], "optB88-vdW": [0.15, 0.82, 5.6, 7.0, 7.9], "RPBE": [0.12, 0.77, 6.1, 7.4, 8.3], "bonds_at_the_saddle": "C–H 1.47 Å", "log10_prefactor": 14.2}, {"step": "cyclo[C(CHCH)CHCHCHCH]* → cyclo[C(CHC)CHCHCHCH]* + H*", "rev-vdW-DF2": [0.06, 0.56, 8.6, 9.4, 10.0], "r²SCAN+rVV10": [0.03, 0.53, 8.9, 9.7, 10.3], "optB88-vdW": [0.1, 0.62, 8.0, 8.9, 9.6], "RPBE": [0.09, 0.58, 8.3, 9.2, 9.8], "bonds_at_the_saddle": "C–H 1.54 Å", "log10_prefactor": 14.3}, {"step": "cyclo[C(CHC)CHCHCHCH]* → cyclo[C(CHC)CCHCHCH]* + H*", "rev-vdW-DF2": [0.53, 1.11, 2.8, 4.6, 5.9], "r²SCAN+rVV10": [0.48, 1.11, 2.7, 4.6, 5.9], "optB88-vdW": [0.61, 1.22, 1.5, 3.6, 5.0], "RPBE": [0.58, 1.19, 1.9, 3.9, 5.3], "bonds_at_the_saddle": "C–H 1.56 Å", "log10_prefactor": 14.3}, {"step": "cyclo[CH2CHCHCHCHCH]* → C6H6* + H*", "rev-vdW-DF2": [-0.47, 0.44, 9.3, 9.9, 10.4], "r²SCAN+rVV10": [-0.54, 0.41, 9.6, 10.2, 10.6], "optB88-vdW": [-0.41, 0.54, 8.2, 9.0, 9.6], "RPBE": [-0.35, 0.55, 8.1, 9.0, 9.6], "bonds_at_the_saddle": "C–H 1.50 Å", "log10_prefactor": 13.8}, {"step": "cyclo[C(CHC)CCHCHCH]* → cyclo[C(CHC)CCCHCH]* + H*", "rev-vdW-DF2": [0.47, 1.09, 3.6, 5.5, 6.9], "r²SCAN+rVV10": [0.55, 1.16, 3.0, 5.0, 6.4], "optB88-vdW": [0.32, 1.01, 4.5, 6.3, 7.5], "RPBE": [0.08, 0.84, 6.3, 7.8, 8.8], "bonds_at_the_saddle": "C–H 1.49 Å", "log10_prefactor": 15.2}, {"step": "C6H6* → cyclo[CCHCHCHCHCH]* + H*", "rev-vdW-DF2": [0.56, 1.2, 2.2, 4.2, 5.7], "r²SCAN+rVV10": [0.47, 1.16, 2.6, 4.5, 5.9], "optB88-vdW": [0.62, 1.29, 1.2, 3.4, 4.9], "RPBE": [0.6, 1.26, 1.6, 3.7, 5.2], "bonds_at_the_saddle": "C–H 1.58 Å", "log10_prefactor": 14.7}, {"step": "cyclo[C(CHC)CCCHCH]* → CCHCHC(C)CHC*", "note": "Its top is the highest of several saddles.", "rev-vdW-DF2": [-0.96, 0.18, 11.5, 11.8, 12.0], "r²SCAN+rVV10": [-1.16, 0.16, 11.7, 11.9, 12.1], "optB88-vdW": [-0.8, 0.26, 10.6, 11.0, 11.3], "RPBE": [-0.69, 0.26, 10.6, 11.0, 11.3], "bonds_at_the_saddle": "C–C 1.81 Å", "log10_prefactor": 13.3}, {"step": "cyclo[CCHCHCHCHCH]* → cyclo[CCCHCHCHCH]* + H*", "rev-vdW-DF2": [0.26, 1.01, 3.8, 5.6, 6.9], "r²SCAN+rVV10": [0.37, 1.17, 2.1, 4.2, 5.7], "optB88-vdW": [0.09, 0.84, 5.6, 7.1, 8.1], "RPBE": [-0.25, 0.51, 9.1, 10.0, 10.7], "bonds_at_the_saddle": "C–H 1.23 Å", "log10_prefactor": 14.5}, {"step": "cyclo[CCCHCHCHCH]* → CCHCHCHCHC*", "rev-vdW-DF2": [-0.6, 1.0, 3.3, 5.1, 6.3], "r²SCAN+rVV10": [-0.85, 1.04, 2.9, 4.7, 6.0], "optB88-vdW": [-0.36, 1.08, 2.5, 4.4, 5.7], "RPBE": [-0.09, 1.03, 3.0, 4.8, 6.1], "bonds_at_the_saddle": "C–C 1.85 Å", "log10_prefactor": 13.9}, {"step": "CCHCHCHCHC* → CCHCHCHCC* + H*", "rev-vdW-DF2": [0.47, 1.58, -1.3, 1.4, 3.4], "r²SCAN+rVV10": [0.55, 1.74, -3.0, 0.0, 2.2], "optB88-vdW": [0.34, 1.5, -0.5, 2.1, 4.0], "RPBE": [0.12, 1.29, 1.7, 4.0, 5.5], "bonds_at_the_saddle": "C–H 1.41 Å", "log10_prefactor": 15.3}, {"step": "CCHCHCHCC* → CCHCHCHC* + C*", "rev-vdW-DF2": [-0.56, 0.9, 4.0, 5.6, 6.7], "r²SCAN+rVV10": [-0.75, 0.92, 3.8, 5.4, 6.6], "optB88-vdW": [-0.4, 1.0, 3.0, 4.8, 6.0], "RPBE": [-0.23, 1.04, 2.5, 4.4, 5.7], "bonds_at_the_saddle": "C–C 1.92 Å", "log10_prefactor": 13.5}, {"step": "2 H* → H2*", "times": "11/2", "rev-vdW-DF2": [0.96, 1.01, 4.0, 6.0, 7.3], "r²SCAN+rVV10": [1.18, 1.19, 2.2, 4.4, 6.0], "optB88-vdW": [0.88, 0.95, 4.7, 6.5, 7.8], "RPBE": [0.77, 0.93, 4.9, 6.7, 7.9], "bonds_at_the_saddle": "H–H 0.76 Å", "log10_prefactor": 14.9}, {"step": "H2* → H2(g)", "times": "11/2", "rev-vdW-DF2": [0.05, 0.05, 11.1, 11.0, 11.0], "r²SCAN+rVV10": [0.06, 0.06, 11.0, 10.9, 10.9], "optB88-vdW": [0.06, 0.06, 11.0, 10.9, 10.9], "RPBE": [-0.02, 0.0, 11.8, 11.6, 11.5], "log10_prefactor": 11.4}, {"step": "Ir* → Ir(s)", "reaction_energy_eV": {"rev-vdW-DF2": -1.83, "r²SCAN+rVV10": -1.93, "optB88-vdW": -1.73, "RPBE": -1.72}}]}, {"dose": "H2", "sum": "CCHCHC(C)CHC* + CCHCHCHC* + 23 H2(g) + C* → 13 CH4(g)", "steps": [{"step": "CCHCHC(C)CHC* → CCHCHCCHC* + C*", "rev-vdW-DF2": [0.07, 1.46, -2.2, 0.4, 2.3], "r²SCAN+rVV10": [-0.01, 1.42, -1.8, 0.8, 2.6], "optB88-vdW": [0.04, 1.51, -2.7, 0.1, 2.0], "RPBE": [0.05, 1.61, -3.8, -0.9, 1.2], "bonds_at_the_saddle": "C–C 2.71 Å", "log10_prefactor": 13.3}, {"step": "CCHCHCCHC* → CHCCHCHC* + C*", "rev-vdW-DF2": [0.17, 1.29, -0.2, 2.1, 3.8], "r²SCAN+rVV10": [0.1, 1.31, -0.5, 1.9, 3.6], "optB88-vdW": [0.2, 1.27, -0.1, 2.2, 3.9], "RPBE": [0.21, 1.31, -0.4, 1.9, 3.6], "bonds_at_the_saddle": "C–C 2.23 Å", "log10_prefactor": 13.4}, {"step": "CCHCHCHC* → CHCHCHC* + C*", "rev-vdW-DF2": [0.59, 1.66, -4.9, -1.9, 0.2], "r²SCAN+rVV10": [0.45, 1.64, -4.8, -1.8, 0.3], "optB88-vdW": [0.71, 1.67, -5.1, -2.1, 0.1], "RPBE": [0.73, 1.72, -5.6, -2.5, -0.3], "bonds_at_the_saddle": "C–C 2.58 Å", "log10_prefactor": 12.6}, {"step": "CHCCHCHC* → CCHCHC* + CH*", "note": "Its lowest proposed path had no saddle. Any further barrier is the height of a pose on that path over the lowest one.", "rev-vdW-DF2": [-0.46, 3.3, 4.9, 6.1], "r²SCAN+rVV10": [-0.66, 0.95, 3.2, 4.9, 6.1], "optB88-vdW": [-0.28, 0.99, 2.8, 4.5, 5.8], "RPBE": [-0.27, 0.98, 2.9, 4.6, 5.8], "log10_prefactor": 13.2}, {"step": "H2(g) → H2*", "times": "23", "rev-vdW-DF2": [-0.05, 0.0, 5.8, 5.7, 5.7], "r²SCAN+rVV10": [-0.06, 0.0, 5.8, 5.7, 5.7], "optB88-vdW": [-0.06, 0.0, 5.8, 5.7, 5.7], "RPBE": [0.02, 0.02, 5.8, 5.7, 5.7]}, {"step": "H2* → 2 H*", "times": "23", "rev-vdW-DF2": [-0.96, 0.06, 10.7, 10.8, 10.9], "r²SCAN+rVV10": [-1.18, 0.0, 11.3, 11.3, 11.3], "optB88-vdW": [-0.88, 0.07, 10.6, 10.7, 10.8], "RPBE": [-0.77, 0.16, 9.6, 9.9, 10.1], "bonds_at_the_saddle": "H–H 0.76 Å", "log10_prefactor": 11.3}, {"step": "CCHCHC* + H* → CHCHCHC*", "rev-vdW-DF2": [0.28, 0.6, 6.7, 7.8, 8.5], "r²SCAN+rVV10": [0.36, 0.63, 6.4, 7.5, 8.3], "optB88-vdW": [0.21, 0.64, 6.3, 7.4, 8.2], "RPBE": [0.22, 0.61, 6.5, 7.7, 8.4], "bonds_at_the_saddle": "C–H 1.46 Å", "log10_prefactor": 13.0}, {"step": "CHCHCHC* → CHCHC* + CH*", "times": "2", "rev-vdW-DF2": [-0.22, 0.89, 4.4, 6.0, 7.1], "r²SCAN+rVV10": [-0.3, 0.92, 4.0, 5.7, 6.8], "optB88-vdW": [-0.18, 3.8, 5.5, 6.7], "RPBE": [-0.19, 0.93, 3.9, 5.6, 6.7], "bonds_at_the_saddle": "C–C 1.95 Å", "log10_prefactor": 13.7}, {"step": "CHCHC* → CHC* + CH*", "times": "2", "rev-vdW-DF2": [0.0, 1.27, 0.6, 2.9, 4.5], "r²SCAN+rVV10": [-0.08, 1.32, 0.2, 2.5, 4.1], "optB88-vdW": [0.05, 1.3, 0.4, 2.7, 4.3], "RPBE": [0.01, 1.29, 0.5, 2.8, 4.4], "bonds_at_the_saddle": "C–C 2.00 Å", "log10_prefactor": 14.1}, {"step": "CHC* + H* → C2H2*", "times": "2", "rev-vdW-DF2": [-0.56, 0.78, 5.0, 6.4, 7.4], "r²SCAN+rVV10": [-0.46, 0.82, 4.5, 6.0, 7.1], "optB88-vdW": [-0.61, 0.83, 4.4, 5.9, 7.0], "RPBE": [-0.61, 0.81, 4.7, 6.1, 7.1], "bonds_at_the_saddle": "C–H 1.48 Å", "log10_prefactor": 13.2}, {"step": "C2H2* → 2 CH*", "times": "2", "rev-vdW-DF2": [-0.63, 0.63, 6.7, 7.7, 8.5], "r²SCAN+rVV10": [-0.71, 0.61, 6.9, 7.9, 8.7], "optB88-vdW": [-0.56, 0.67, 6.2, 7.4, 8.2], "RPBE": [-0.58, 0.66, 6.4, 7.5, 8.3], "bonds_at_the_saddle": "C–C 2.33 Å", "log10_prefactor": 13.3}, {"step": "C* + H* → CH*", "times": "4", "rev-vdW-DF2": [-0.47, 0.63, 6.5, 7.6, 8.4], "r²SCAN+rVV10": [-0.37, 0.68, 6.0, 7.2, 8.1], "optB88-vdW": [-0.5, 0.66, 6.2, 7.3, 8.2], "RPBE": [-0.54, 0.62, 6.6, 7.7, 8.5], "bonds_at_the_saddle": "C–H 1.53 Å", "log10_prefactor": 13.2}, {"step": "CH* + H* → CH2*", "times": "13", "rev-vdW-DF2": [0.74, 0.82, 3.5, 5.1, 6.3], "r²SCAN+rVV10": [0.85, 0.91, 2.5, 4.3, 5.6], "optB88-vdW": [0.67, 0.78, 3.9, 5.5, 6.5], "RPBE": [0.67, 0.77, 4.0, 5.5, 6.6], "bonds_at_the_saddle": "C–H 1.13 Å", "log10_prefactor": 12.3}, {"step": "CH2* + H* → CH3*", "times": "13", "rev-vdW-DF2": [0.09, 0.4, 8.4, 9.2, 9.7], "r²SCAN+rVV10": [0.17, 0.41, 8.4, 9.1, 9.7], "optB88-vdW": [0.0, 0.43, 8.1, 8.9, 9.5], "RPBE": [-0.06, 0.39, 8.6, 9.3, 9.8], "bonds_at_the_saddle": "C–H 1.51 Å", "log10_prefactor": 12.7}, {"step": "CH3* + H* → CH4*", "times": "13", "rev-vdW-DF2": [0.13, 0.71, 5.5, 6.8, 7.7], "r²SCAN+rVV10": [0.25, 0.75, 5.1, 6.5, 7.4], "optB88-vdW": [0.08, 0.77, 4.9, 6.3, 7.3], "RPBE": [-0.22, 0.69, 5.7, 7.0, 7.9], "bonds_at_the_saddle": "C–H 1.51 Å", "log10_prefactor": 13.0}, {"step": "CH4* → CH4(g)", "times": "13", "rev-vdW-DF2": [0.14, 0.14, 11.4, 11.5, 11.5], "r²SCAN+rVV10": [0.19, 0.19, 10.9, 11.0, 11.1], "optB88-vdW": [0.18, 0.18, 11.0, 11.1, 11.2], "RPBE": [-0.09, 0.0, 13.0, 13.1, 13.1], "log10_prefactor": 12.7}]}]}, "competing_reactions": {"fastest_steps_of_each_reactant_and_ligand": {"Ir(EtCp)(chd)*": [{"step": "Ir(EtCp)(chd)* → Ir(chd)* + (EtCp)*", "values": "as above"}, {"step": "Ir(EtCp)(chd)* → Ir(cyclo[CH2CHCHCHCHCH])(EtCp)* + H*", "rev-vdW-DF2": [-2.67, 0.52, 8.6, 9.6, 10.2], "r²SCAN+rVV10": [-2.94, 0.67, 7.0, 8.2, 9.1], "optB88-vdW": [-2.51, 0.51, 8.7, 9.6, 10.2], "RPBE": [-1.53, 0.06, 13.0, 13.1, 13.1], "bonds_at_the_saddle": "C–H 1.61 Å", "log10_prefactor": 14.1}, {"step": "Ir(EtCp)(chd)* → Ir(cyclo[C(CHCH3)CHCHCHCH])(chd)* + H*", "rev-vdW-DF2": [-2.99, 0.61, 8.1, 9.1, 9.9], "r²SCAN+rVV10": [-3.33, 0.62, 7.9, 9.0, 9.8], "optB88-vdW": [-2.77, 0.73, 6.8, 8.0, 9.0], "RPBE": [-1.42, 0.77, 6.4, 7.7, 8.7], "bonds_at_the_saddle": "C–H 1.44 Å", "log10_prefactor": 14.5}, {"step": "Ir(EtCp)(chd)* → Ir(EtCp)(chd)(g)", "rev-vdW-DF2": [1.29, 1.29, 5.0, 7.3, 9.0], "r²SCAN+rVV10": [1.71, 1.71, 0.5, 3.6, 5.8], "optB88-vdW": [1.39, 1.39, 3.9, 6.4, 8.2], "RPBE": [-0.55, 0.0, 13.0, 13.1, 13.1], "log10_prefactor": 18.7}], "H2*": [{"step": "H2* → H2(g)", "values": "as above"}, {"step": "H2* → 2 H*", "values": "as above"}], "(EtCp)*": [{"step": "(EtCp)* → cyclo[C(CHCH3)CHCHCHCH]* + H*", "values": "as above"}], "chd*": [{"step": "chd* → cyclo[CH2CHCHCHCHCH]* + H*", "rev-vdW-DF2": [-0.48, 0.44, 9.2, 9.8, 10.3], "r²SCAN+rVV10": [-0.6, 0.4, 9.6, 10.2, 10.6], "optB88-vdW": [-0.42, 0.53, 8.2, 9.0, 9.6], "RPBE": [-0.35, 0.56, 7.9, 8.8, 9.4], "bonds_at_the_saddle": "C–H 1.48 Å", "log10_prefactor": 13.7}, {"step": "chd* → chd(g)", "rev-vdW-DF2": [2.53, 2.53, -7.9, -3.2, 0.0], "r²SCAN+rVV10": [2.96, 2.96, -12.5, -7.0, -3.3], "optB88-vdW": [2.38, 2.38, -6.3, -1.9, 1.1], "RPBE": [0.81, 0.81, 10.5, 11.9, 12.9], "log10_prefactor": 19.0}]}, "the_precursor_alone": {"about": "One dose and purge of the precursor on the clean face at 400 °C, in rev-vdW-DF2's simulation.", "gases_given_off_less_taken_up_per_nm2": {"H2(g)": 7.2, "Ir(EtCp)(chd)(g)": -1.4, "C6H6(g)": 0.3}, "left_on_each_nm2": {"CCHCHC(C)CHC*": 1.3, "CCHCHCHC*": 1.1, "CCHCHC*": 0.45, "C*": 0.38}, "one_of_its_routes": "Ir(EtCp)(chd)(g) → Ir(s) + C6H6(g) + CCHCHC(C)CHC* + 4 H2(g)", "steps": [{"step": "Ir(EtCp)(chd)(g) → Ir(EtCp)(chd)*", "values": "as above"}, {"step": "Ir(EtCp)(chd)* → Ir(chd)* + (EtCp)*", "values": "as above"}, {"step": "Ir(chd)* → Ir(cyclo[CH2CHCHCHCHCH])* + H*", "values": "as above"}, {"step": "(EtCp)* → cyclo[C(CHCH3)CHCHCHCH]* + H*", "values": "as above"}, {"step": "Ir(cyclo[CH2CHCHCHCHCH])* → Ir* + cyclo[CH2CHCHCHCHCH]*", "values": "as above"}, {"step": "cyclo[C(CHCH3)CHCHCHCH]* → cyclo[C(CHCH2)CHCHCHCH]* + H*", "values": "as above"}, {"step": "cyclo[C(CHCH2)CHCHCHCH]* → cyclo[C(CHCH)CHCHCHCH]* + H*", "values": "as above"}, {"step": "cyclo[C(CHCH)CHCHCHCH]* → cyclo[C(CHC)CHCHCHCH]* + H*", "values": "as above"}, {"step": "cyclo[C(CHC)CHCHCHCH]* → cyclo[C(CHC)CCHCHCH]* + H*", "values": "as above"}, {"step": "cyclo[CH2CHCHCHCHCH]* → C6H6* + H*", "values": "as above"}, {"step": "cyclo[C(CHC)CCHCHCH]* → cyclo[C(CHC)CCCHCH]* + H*", "values": "as above"}, {"step": "cyclo[C(CHC)CCCHCH]* → CCHCHC(C)CHC*", "values": "as above"}, {"step": "C6H6* → C6H6(g)", "rev-vdW-DF2": [2.29, 2.29, -6.0, -1.8, 1.1], "r²SCAN+rVV10": [2.73, 2.73, -10.8, -5.8, -2.3], "optB88-vdW": [2.04, 2.04, -3.4, 0.3, 2.9], "RPBE": [0.5, 0.5, 13.0, 13.1, 13.1], "log10_prefactor": 18.3}, {"step": "2 H* → H2*", "times": "4", "values": "as above"}, {"step": "H2* → H2(g)", "times": "4", "values": "as above"}, {"step": "Ir* → Ir(s)", "values": "as above"}]}, "by_thermodynamics": {"about": "Each reactant's most favourable overall reaction by itself or with the film, whatever its rate, among the calculated solids and this network's gases, by rev-vdW-DF2's free energy at 300 °C.", "Ir(EtCp)(chd)": {"reaction": "Ir(EtCp)(chd)(g) → Ir(s) + 35/4 C(s) + 17/4 CH4(g)", "electronic energy, and free energy at 200, 300 and 400 °C with each gas at 1 bar, in eV": {"rev-vdW-DF2": [-5.58, -7.75, -8.15, -8.54], "r²SCAN+rVV10": [-5.75, -7.93, -8.33, -8.71], "optB88-vdW": [-5.77, -7.94, -8.34, -8.73], "RPBE": [-4.66, -6.84, -7.24, -7.62]}, "agreement": "The functionals agree on the sign at 300 °C, where they differ by up to 1.10 eV, or 14% of its mean size."}, "H2": "none"}, "decomposition_in_the_gas": {"method": "Single points in Gaussian bases in our DFT code, on PBE0-D3(BJ) structures, for the single steps that a search with the learned potential OrbMol-v2 found likeliest. Saddles have transition-state theory's rates, and bonds that break without one a ceiling, from rejoining at every collision. The rates are for 10 Pa of the vapour in 100 Pa of N2, and are forward ones alone, so less is lost where the products rejoin. Surfaces, chains and routes of several steps aren't counted, and can be far faster. Against 5 measured rates of silanes' and aluminium alkyls' eliminations at high pressure, the rates were off by a mean factor of 18.1 in ωB97M-V, 19.8 in PBE0-D3(BJ) and 86.0 in r²SCAN-D4. As free-energy barriers, in ωB97M-V, 8 differences between them of over 0.2 eV (0.68 on average) were 29% off, and 100% had the right sign. So ωB97M-V missed our pass mark (tenfold, with differences under 50% off and 85% right in sign). No transition metal's rate was checked, nor the slowing at low pressure. These rates aren't in the simulation.", "Ir(EtCp)(chd)": {"fastest_at_400_°C": "Ir(EtCp)(chd) → Ir(cyclo[C(CH2)CHCHCHCH])(chd) + CH3", "doubts": ["A cyclic diene can pass its hydrogens to the metal and on to another ligand, or lose them as H2, in several steps, which the total lacks."], "log10 of a ceiling on the calculated channels' forward rate per second at 200, 300 and 400 °C": {"ωB97M-V": [-18.8, -12.1, -7.4], "PBE0-D3(BJ)": [-17.1, -10.7, -6.2], "r²SCAN-D4": [-13.6, -7.8, -3.8], "ωB97M(2)": [-19.1, -12.3, -7.6], "CCSD(T)": [-18.1, -11.6, -7.0]}}, "H2": {"fastest_at_400_°C": "H2 → 2 H", "log10 of a ceiling on the calculated channels' forward rate per second at 200, 300 and 400 °C": {"ωB97M-V": [-39.8, -31.6, -25.8], "PBE0-D3(BJ)": [-38.0, -30.1, -24.5], "r²SCAN-D4": [-39.4, -31.3, -25.6], "ωB97M(2)": [-39.8, -31.6, -25.8], "CCSD(T)": [-40.2, -31.9, -26.1]}}}}, "simulated_growth": {"about": "Simulated every 25 °C. Growth is the metal's atoms a nm² in the last cycle, and counts from 0.15. It's unlimited, as in chemical vapour deposition, if it's over 30 or if a dose of the precursor by itself still deposits over a quarter as much after 200 to 1,900 s of it, on the shared steps, which lack any traps or routes that this cycle's add. That deposit may then still be changing, by tenfold or more. What one reactant deposits otherwise is named at about that share, and etching is a net loss of the metal. Such rates assume an endless supply of gas. Self-limited growth needn't be saturated, since the cycle may clear the residues that stop a reactant by itself. A window is where growth is self-limited, the metal's share of the deposit is within 9 at.% of the film's, the precursor doesn't go on depositing with its residues, and no foreign solid is named. One is named only if it's favoured at the end of every dose (in unlimited growth, of the precursor's), among the elements and the incomplete set of compounds, nearly all binary, that were calculated. The face also has to hold over one atom a nm² of each of its foreign elements, even if only in whole ligands, so a solid may be favoured within a window too. Of several, the one that gains most for each of its atoms is named, though another may be more stable. All four functionals put every checked deposition from a halide, a carbonyl or RuO4 too far uphill, by about half of its enthalpy's mean size, so a lack of growth, or etching, may be false even where they agree.", "doubt": "The precursor's carbon has no sink in the model's main runs, so any that stays shuts the face, and limits the growth by assumption. A lack of deposition by the precursor alone, or a window's upper end, is therefore no sign that it's stable. In the other limit, if its carbon can also become graphite with no barrier, which may be too easy, the precursor alone first goes on depositing at 350 °C in rev-vdW-DF2. Only bare C atoms and chains become graphite, so any other fragments can jam the face, and delay that by over 100 K.", "rev-vdW-DF2": {"outcomes": {"50 to 100 °C": "no growth of Ir", "125 °C": "no growth of Ir, with solid C favoured", "150 to 200 °C": "no growth of Ir", "225 to 300 °C": "no growth of Ir, with solid C favoured", "325 to 650 °C": "self-limited growth, with solid C favoured"}, "°C": [100, 150, 200, 250, 300, 350, 400], "Ir in a cycle": [0, 0, 0, 0.026, 0.087, 0.41, 0.99], "Ir from the precursor alone, with no sink for its carbon": [0, 0, 0, 0, 0, 0, 0], "Ir from the precursor alone, if its residues can form solids, and its carbon graphite, with no barrier": [0, 0, 0, 0, 0, 0.45, 3.6], "still_changing_in_the_last_cycle": "300 °C", "C left in broken ligands by its first dose": [16, 17, 17, 16, 17, 17, 17], "at_300_°C_where_the_cycles_give_no_growth": {"left_on_each_nm2": {"CCHCHCHC*": 2.8, "CCHCHC*": 0.57, "C*": 0.23, "CCHCHC(C)CHC*": 0.2}, "most_limiting_step": "None was confirmed. Making CHCHC* → CHC* + CH* ten times faster both ways raises the growth a few cycles later from 0.085 to 0.14, the most of 30 tried that pile up no residue, but that gain fades. Over the last 20 of 200 more cycles the mean growth is 0.067 with that haste, and 0.061 without. No other step was followed so long."}}, "r²SCAN+rVV10": {"outcomes": {"50 to 300 °C": "no growth of Ir", "325 to 650 °C": "self-limited growth"}, "°C": [100, 150, 200, 250, 300, 350, 400], "Ir in a cycle": [0, 0, 0, 0.069, 0.11, 0.88, 1.4], "Ir from the precursor alone, with no sink for its carbon": [0, 0, 0, 0, 0, 0, 0], "Ir from the precursor alone, if its residues can form solids, and its carbon graphite, with no barrier": [0, 0, 0, 0, 0, 0, 2.2], "still_changing_in_the_last_cycle": "250 °C", "earlier_cycles_that_did_grow_where_the_last_doesn't,_if_ten_or_more": {"250 °C": 34, "275 °C": 20, "300 °C": 16}, "C left in broken ligands by its first dose": [17, 17, 18, 17, 17, 18, 18], "at_300_°C_where_the_cycles_give_no_growth": {"left_on_each_nm2": {"CCHCHCHC*": 3.6, "C*": 0.17}, "most_limiting_step": "CCHCHCHC* → CHCHCHC* + C*, in the dose and purge of H2. Its barrier on the bare face is 1.64 eV. Made ten times faster both ways, it raises the growth a few cycles later from 0.11 to 0.5, the most of 30 tried that pile up no residue. Over the last 20 of 200 more cycles the mean growth is 0.57 with that haste, and 0.11 without."}}, "optB88-vdW": {"outcomes": {"50 to 100 °C": "no growth of Ir", "125 °C": "no growth of Ir, with solid C favoured", "150 to 200 °C": "no growth of Ir", "225 to 300 °C": "no growth of Ir, with solid C favoured", "325 to 650 °C": "self-limited growth, with solid C favoured"}, "°C": [100, 150, 200, 250, 300, 350, 400], "Ir in a cycle": [0.0065, 0, 0, 0, 0.11, 0.42, 1.3], "Ir from the precursor alone, with no sink for its carbon": [0.018, 0, 0, 0, 0, 0, 0], "Ir from the precursor alone, if its residues can form solids, and its carbon graphite, with no barrier": [0.018, 0, 0, 0, 0, 0.87, 4.6], "still_changing_in_the_last_cycle": "300 °C", "earlier_cycles_that_did_grow_where_the_last_doesn't,_if_ten_or_more": {"300 °C": 23}, "C left in broken ligands by its first dose": [10, 15, 17, 17, 18, 18, 18], "at_300_°C_where_the_cycles_give_no_growth": {"left_on_each_nm2": {"CCHCHCHC*": 2.0, "CCHCHC*": 0.67, "CCHCHC(C)CHC*": 0.65, "C*": 0.2}, "most_limiting_step": "CH3* + H* → CH4*, in the dose and purge of H2. Its barrier on the bare face is 0.77 eV. Made ten times faster both ways, it raises the growth a few cycles later from 0.1 to 0.66, the most of 25 tried that pile up no residue. Over the last 20 of 200 more cycles the mean growth is 0.58 with that haste, and 0.081 without."}}, "RPBE": {"outcomes": {"50 to 650 °C": "no growth of Ir"}, "°C": [100, 150, 200, 250, 300, 350, 400], "Ir in a cycle": [0, 0, 0, 0, 0, 0, 0], "Ir from the precursor alone, with no sink for its carbon": [0, 0, 0, 0, 0, 0, 0], "Ir from the precursor alone, if its residues can form solids, and its carbon graphite, with no barrier": [0, 0, 0, 0, 0, 0, 0], "C left in broken ligands by its first dose": [0, 0, 0, 0, 0, 0, 0], "at_400_°C_where_the_cycles_give_no_growth": {"left_on_each_nm2": {}, "most_limiting_step": "Ir(EtCp)(chd)* → Ir(cyclo[CH2CHCHCHCHCH])(EtCp)* + H*, in the dose and purge of Ir(EtCp)(chd). Its barrier on the bare face is 0.06 eV. Made ten times faster both ways, it raises the growth a few cycles later from 1.3e-05 to 2.3e-05, the most of 22 tried that pile up no residue. Over the last 20 of 200 more cycles the mean growth is 2.3e-05 with that haste, and 1.3e-05 without."}}, "rev-vdW-DF2, if every adsorbate crowds every other": {"50 to 125 °C": "no growth of Ir", "150 °C": "no growth of Ir, with solid C favoured", "175 to 200 °C": "no growth of Ir", "225 to 350 °C": "no growth of Ir, with solid C favoured", "375 to 650 °C": "self-limited growth, with solid C favoured"}}, "one_simulated_cycle": {"about": "Cycle 22 of rev-vdW-DF2's simulation at 375 °C, on each nm². Only the largest amounts are given.", "doses": [{"dose": "Ir(EtCp)(chd)", "gases_given_off_less_taken_up": {"H2(g)": 2.9, "Ir(EtCp)(chd)(g)": -0.74, "C6H6(g)": 0.49}, "left_after_its_purge": {"CCHCHCHC*": 1.7, "CCHCHC(C)CHC*": 1.1, "C*": 0.3, "CCHCHC*": 0.26}}, {"dose": "H2", "gases_given_off_less_taken_up": {"H2(g)": -11, "CH4(g)": 5.8, "C2H4(g)": 0.43}, "left_after_its_purge": {"C*": 2.1, "CCHCHCHC*": 1.4, "CCHCHC*": 0.24}}]}, "simulated_window_up_to_400_°C": {"rev-vdW-DF2": "none", "r²SCAN+rVV10": "325 to 400 °C", "optB88-vdW": "none", "RPBE": "none", "agreement": "The functionals disagree on whether there is one.", "rev-vdW-DF2, if every adsorbate crowds every other": "none", "what the precursor's own deposition leaves of each window if its carbon can also become graphite with no barrier": {"r²SCAN+rVV10": "325 to 375 °C"}, "self-limited growth, without the window's other conditions": {"rev-vdW-DF2": "325 to 400 °C", "r²SCAN+rVV10": "325 to 400 °C", "optB88-vdW": "325 to 400 °C", "RPBE": "none"}}}